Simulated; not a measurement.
{"formula": "Sc3Rh4Al", "space_group": "R-3m", "property": "Bader charges", "method": {"name": "r²SCAN, with Bader's analysis of the density", "program": "our DFT code", "known_error": "In our tests on over 100 crystals, our DFT code's and VASP's mean charges of an element differed by 0.01 e in the median, and by about 0.3 e at most, in perchlorates, where our DFT code's match a calculation with all the electrons."}, "notes": ["A Bader charge is not an oxidation state: in a salt it's usually smaller, and in an alloy it also counts how the atoms share the space.", "Our own script averages the atoms' charges, and gives any maximum of the density on a bond between two like atoms of a non-metal or metalloid to those atoms.", "Electrons between the atoms, as in an electride, count as an atom's unless the density has a maximum there."], "values": {"mean_charges_e": {"Sc": 1.58, "Rh": -1.57, "Al": 1.54}, "mean_basin_volumes_Å3": {"Sc": 9.7, "Rh": 22.0, "Al": 8.0}}, "structure": {"cell": {"a": 4.457, "c": 21.842}, "sites": [["Sc", "3a", 0, 0, 0], ["Sc", "6c", 0, 0, 0.2463], ["Rh", "6c", 0, 0, 0.126], ["Rh", "6c", 0, 0, 0.377], ["Al", "3b", 0, 0, 0.5]], "relaxed_in": "r²SCAN", "starting_structure": "a calculated one from the Alexandria database"}, "ground_state": {"method": "r²SCAN", "program": "our DFT code", "energy_above_hull_meV_per_atom": 21, "magnetic_order": "none"}, "run_times": {"this_property": ["Our DFT code, r²SCAN single point with Bader charges (8 atoms, 864 k-points): 22 s on 4 vCPUs (AMD EPYC)."]}}